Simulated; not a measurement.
{"formula": "Ti6AuZn", "space_group": "Pm-3", "property": "relaxed structure and formation energy", "method": {"name": "r²SCAN", "program": "our DFT code", "known_error": "On alloys and other crystals with few anions or none in our tests, it missed measured formation enthalpies by 0.05 eV per atom and volumes by 1.5% on average. Its competing phases and elements may have used one too. Put on one zero, their energies agreed within 0.13 meV per atom in nine of ten, but about one magnetic run in fifty ended in another state."}, "notes": ["A learned potential took the relaxation's first steps, and DFT finished it. No distortion of lower symmetry was looked for, except any that an order of spins or orbitals brings, so the crystal may be unstable against one.", "The values with spin–orbit coupling rest on a further run, with no atom moved and the spins started along c. All the others leave it out. In our tests on six compounds, our DFT code and VASP differed by 0.01 eV per atom on average in the coupling's effect on the formation energy.", "The hull is built from a list of measured and predicted phases of these elements, in the same method. Most of those were relaxed by a learned potential and then loosely by DFT, which in a few left the potential's cell as it was.", "In our tests the cohesive energies of 22 transition metals missed by 0.4 eV per atom on average, and a compound carries its elements' errors in proportion.", "The states at the Fermi level are averaged over about 0.1 eV.", "The formation energy is relative to ω-Ti (lower in r²SCAN than its usual form), fcc Au and hcp Zn.", "Our list of phases has no other structure of this formula, so none was compared."], "caution": "Some of these results are doubtful; see the notes after them.", "values": {"formation_energy_eV_per_atom": -0.251, "energy_above_hull_meV_per_atom": 10, "cohesive_energy_eV_per_atom": 4.38, "band_gap_eV": 0.0, "states_at_fermi_level_per_eV_per_atom": 1.07, "unenhanced_sommerfeld_coefficient_mJ_per_K2_per_mol_of_atoms": 2.52, "density_g_per_cm3": 7.0, "volume_Å3_per_atom": 16.29, "magnetic_order": "antiferromagnetic", "kind_of_order_is_decided_in_this_method": true, "net_moment_μB_per_formula_unit": 0.0, "formation_energy_with_spin_orbit_eV_per_atom": -0.271, "band_gap_with_spin_orbit_eV": 0.0, "states_at_fermi_level_with_spin_orbit_per_eV_per_atom": 1.06, "dimensions_of_bonding": 3, "is_polar": false, "nearest_neighbours_Å": {"Ti–Ti": 2.53, "Ti–Au": 2.83, "Ti–Zn": 2.83}, "neighbours": {"Ti": "10 Ti (1 at 2.53, 1 at 2.54 and 8 at 3.10 Å), 2 Zn at 2.83 Å and 2 Au at 2.83 Å", "Au": "12 Ti at 2.83 Å [icosahedron]", "Zn": "12 Ti at 2.83 Å [icosahedron]"}, "lowest_mixture_of_other_formulas": [{"formula": "Ti3Au", "space_group": "Pm-3n", "share_of_atoms": 0.5, "formation_energy_eV_per_atom": -0.387, "structure_is_from": "the Materials Project"}, {"formula": "Ti2Zn", "space_group": "I4/mmm", "share_of_atoms": 0.375, "formation_energy_eV_per_atom": -0.18, "structure_is_from": "the Materials Project"}, {"formula": "Ti", "share_of_atoms": 0.125}], "energy_above_that_mixture_meV_per_atom": 10}, "structure": {"cell": {"a": 5.07}, "sites": [["Ti", "6f", 0.2502, 0, 0.5], ["Au", "1a", 0, 0, 0], ["Zn", "1b", 0.5, 0.5, 0.5]], "relaxed_in": "r²SCAN", "before_relaxation": {"source": "a calculated one from the Open Quantum Materials Database", "space_group": "Pm-3", "cell": {"a": 5.066}, "sites": [["Ti", "6f", 0.2503, 0, 0.5], ["Au", "1a", 0, 0, 0], ["Zn", "1b", 0.5, 0.5, 0.5]]}}, "notes_on_the_results": {"notes": ["The relaxed crystal is itself among the listed phases, one from OQMD.", "DFT often gives a metal weak moments that the real one lacks, so this one's may not be real."]}, "run_times": {"relaxation_and_ground_state": ["The learned potential PET-MAD, first guess at the structure, which DFT may not use (8 atoms): 12 s on 4 vCPUs (AMD EPYC).", "Our DFT code, r²SCAN single point, 11 runs (8 atoms): from 4 s (250 k-points, light settings) to 47 s (250 k-points, spin-polarised, light settings) on 4 vCPUs (AMD EPYC), summing to 4.3 min.", "Our DFT code, r²SCAN single point, 5 runs (16 atoms, spin-polarised): from 13 s (5×5×5 k-mesh, light settings) to 47 s (432 k-points) on 16 vCPUs (AMD EPYC), summing to 1.9 min.", "Our DFT code, r²SCAN relaxation (8 atoms, 432 k-points, spin-polarised, 4 steps): 16 s on 16 vCPUs (AMD EPYC).", "Our DFT code, r²SCAN relaxation (16 atoms, 144 k-points, spin-polarised, 5 steps): 98 s on 16 vCPUs (AMD EPYC).", "Our DFT code, r²SCAN single point with band energies (16 atoms, 432 k-points, bands at 154 k-points, spin-polarised): 65 s on 16 vCPUs (AMD EPYC).", "Our DFT code, r²SCAN single point with density of states (16 atoms, 64 k-points, 512-point k-mesh for the density of states, spin-polarised): 21 s on 16 vCPUs (AMD EPYC).", "Our DFT code, r²SCAN+SOC single point with density of states (16 atoms, 64 k-points, 512-point k-mesh for the density of states): 5.2 min on 16 vCPUs (AMD EPYC).", "Together these used 3.1 vCPU-hours."]}}